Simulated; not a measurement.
{"formula": "SrLa2SnO6", "space_group": "R-3", "property": "phonon spectrum", "method": {"name": "harmonic phonons by finite displacements in r²SCAN", "program": "The DFT code for the forces and phonopy 4.13 for the interpolation, with our own scripts for the force constants and sums", "known_error": "In our tests of r²SCAN on insulators without moments, the highest optical frequency at Γ, without any longitudinal shift, was typically 1.3% from the measured one (91 crystals) and the entropy at 298 K 1.2% (62), with nine in ten within about 6 and 4%, but one soft polar mode was 30% too low."}, "notes": ["The force constants are from frozen waves at 4 distinct wavevectors, on a superlattice that is at least 11 Å across.", "The LO–TO splitting is from Born charges and ε∞ found by perturbation theory with r²SCAN.", "The sums over the modes are given whether or not the crystal survives to each temperature, and leave out anharmonicity and thermal expansion.", "An instability between the calculated wavevectors could be missed, as could a weak one to a uniform strain.", "The Debye temperature is that of a Debye spectrum with the same mean frequency, and can lie far from the usual one, which rests on the sound waves.", "The dispersion's lines are in the reciprocal axes of the conventional cell, and run from Γ up to the wave that doubles the primitive cell. A point with * is interpolated, which is least sure for the lowest branches, and can make a real mode imaginary. At ζ = 0 the longitudinal modes have their shift for that direction.", "Wavevectors q are in the reciprocal axes of the conventional cell.", "The values leave out spin–orbit coupling.", "The remaining notes are on the crystal's structure and ground state.", "The gap in r²SCAN is typically 20 to 30% too narrow, by our tests."], "values": {"has_imaginary_modes": false, "highest_frequency_cm-1": 634, "optical_frequencies_at_gamma_cm-1": [109, 130, 131, 131, 136, 136, 159, 190, 190, 220, 220, 226, 226, 265, 332, 338, 338, 358, 389, 392, 392, 451, 451, 515, 515, 554, 625], "frequencies_at_zone_boundary_cm-1": {"q = (0, 0, 3/2)": [47, 47, 83, 97, 101, 101, 147, 160, 160, 190, 196, 196, 201, 201, 248, 248, 283, 351, 364, 364, 369, 369, 401, 444, 456, 456, 511, 511, 608, 631], "q = (1/2, 0, 1/2)": [56, 58, 84, 94, 103, 118, 138, 142, 152, 158, 174, 177, 194, 216, 244, 259, 285, 295, 317, 340, 364, 381, 424, 439, 458, 521, 526, 554, 578, 633], "q = (0, 1/2, 1)": [62, 78, 91, 95, 96, 113, 124, 130, 151, 159, 171, 174, 196, 222, 266, 272, 287, 294, 317, 343, 368, 373, 421, 448, 502, 509, 526, 537, 555, 633]}, "dispersion_cm-1": {"(ζ, 0, 0)": {"ζ = 0": [0, 0, 0, 109, 130, 131, 131, 136, 159, 160, 190, 203, 220, 220, 226, 232, 265, 332, 338, 358, 389, 392, 392, 451, 451, 463, 515, 554, 618, 625], "ζ = 3/4*": [63, 65, 82, 93, 100, 109, 130, 149, 152, 174, 175, 194, 207, 214, 243, 267, 284, 315, 336, 345, 361, 379, 423, 447, 467, 478, 520, 536, 587, 632], "ζ = 3/2": [62, 78, 91, 95, 96, 113, 124, 130, 151, 159, 171, 174, 196, 222, 266, 272, 287, 294, 317, 343, 368, 373, 421, 448, 502, 509, 526, 537, 555, 633]}, "(ζ, ζ, 0)": {"ζ = 0": [0, 0, 0, 109, 130, 131, 131, 136, 159, 160, 190, 203, 220, 220, 226, 232, 265, 332, 338, 358, 389, 392, 392, 451, 451, 463, 515, 554, 618, 625], "ζ = 1/3*": [54, 72, 82, 90, 99, 109, 127, 149, 154, 158, 170, 184, 196, 210, 261, 273, 283, 284, 312, 344, 360, 383, 423, 445, 475, 525, 532, 541, 563, 634], "ζ = 1/2": [62, 78, 91, 95, 96, 113, 124, 130, 151, 159, 171, 174, 196, 222, 266, 272, 287, 294, 317, 343, 368, 373, 421, 448, 502, 509, 526, 537, 555, 633]}, "(0, 0, ζ)": {"ζ = 0": [0, 0, 0, 109, 131, 131, 135, 136, 136, 190, 190, 220, 220, 226, 226, 233, 320, 332, 338, 338, 358, 392, 392, 451, 451, 460, 515, 515, 608, 625], "ζ = 3/4*": [40, 40, 69, 105, 105, 106, 130, 158, 158, 185, 185, 213, 213, 214, 241, 241, 296, 344, 346, 346, 383, 386, 386, 452, 453, 453, 513, 513, 607, 629], "ζ = 3/2": [47, 47, 83, 97, 101, 101, 147, 160, 160, 190, 196, 196, 201, 201, 248, 248, 283, 351, 364, 364, 369, 369, 401, 444, 456, 456, 511, 511, 608, 631]}}, "density_of_states": {"bin_width_cm-1": 40, "percent_of_modes": [1, 7, 12, 10, 11, 6, 8, 6, 6, 6, 4, 6, 4, 6, 3, 4]}, "mean_frequency_cm-1": 283, "mean_frequency_by_element_cm-1": {"Sr": 162, "La": 128, "Sn": 212, "O": 368}, "debye_temperature_of_the_mean_frequency_K": 544, "widest_gap_cm-1": 7, "branch_groups": [{"branches": 29, "range_cm-1": [0, 618], "kinetic_energy_percent": {"O": 59, "La": 21, "Sn": 10, "Sr": 10}}, {"branches": 1, "range_cm-1": [625, 634], "kinetic_energy_percent": {"O": 98}}], "zero_point_energy_meV_per_atom": 52.7, "vibrational_free_energy_meV_per_atom": {"50 K": 52, "100 K": 50, "200 K": 37, "298 K": 16, "600 K": -88, "1000 K": -283}, "vibrational_entropy_J_per_K_mol_atoms": {"50 K": 2.2, "100 K": 7.3, "200 K": 17.0, "298 K": 24.6, "600 K": 40.4, "1000 K": 52.7}, "isochoric_heat_capacity_J_per_K_mol_atoms": {"50 K": 4.5, "100 K": 10.4, "200 K": 17.5, "298 K": 20.8, "600 K": 23.7, "1000 K": 24.5}, "isochoric_specific_heat_at_298_K_J_per_g_K": 0.358, "mean_on_site_force_constant_N_per_m": {"Sr": 159, "La": 183, "Sn": 413, "O": 149}, "rms_displacement_along_one_axis_at_298_K_Å": {"Sr": 0.08, "La": 0.084, "Sn": 0.065, "O": 0.101}, "rms_displacement_along_one_axis_at_0_K_Å": {"Sr": 0.038, "La": 0.035, "Sn": 0.031, "O": 0.062}, "rms_displacement_by_axis_at_298_K_Å": {"Sr": {"c": 0.091, "perpendicular to c": 0.073}, "La": {"c": 0.094, "perpendicular to c": 0.079}, "Sn": {"c": 0.069, "perpendicular to c": 0.063}, "O": {"c": 0.112, "perpendicular to c": 0.095}}}, "structure": {"cell": {"a": 6.122, "c": 14.45}, "sites": [["Sr", "3a", 0, 0, 0], ["La", "6c", 0, 0, 0.2721], ["Sn", "3b", 0, 0, 0.5], ["O", "18f", 0.022, 0.2819, 0.5863]], "relaxed_in": "r²SCAN", "starting_structure": "a calculated one from the Alexandria database"}, "ground_state": {"method": "r²SCAN", "program": "dft", "energy_above_hull_meV_per_atom": 71, "magnetic_order": "none"}, "notes_on_the_results": {"notes": ["The optical frequencies at Γ are without the shift of the longitudinal modes, which takes none above the highest.", "The zone's boundary is listed only where a wave doubles the cell. The softest mode there has 56% of its kinetic energy on La, 31% on O and 13% on Sr, and moves the atoms mostly perpendicular to c. O moves furthest."]}, "run_times": {"this_property": ["r²SCAN single point, 51 runs: from 10 s (10 atoms, 4×4×4 k-mesh) to 48 s (20 atoms, 32 k-points) on 4 vCPUs (Intel Xeon), summing to 27 min.", "r²SCAN DFPT permittivity and Born charges with their ground state (10 atoms, 4×4×4 k-mesh, further k-points of its own for the field's response): 10 s on 16 vCPUs (Intel Xeon).", "phonopy, phonon spectrum and thermal properties from given force constants (10 atoms): 2 s on 4 vCPUs (Intel Xeon).", "phonopy, phonon density of states from given force constants (10 atoms): 2 s on 4 vCPUs (Intel Xeon).", "phonopy, phonon dispersion from given force constants (10 atoms): 1 s on 4 vCPUs (Intel Xeon).", "Together these used 1.9 vCPU-hours."]}}